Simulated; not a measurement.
{"formula": "Rb2ZrF6", "space_group": "P-3m1", "property": "relaxed structure and ground state", "method": {"name": "HSEsol", "program": "dft", "in_general": "The crystal is relaxed with density functional theory in a plane-wave PAW code, using HSEsol, a hybrid of PBEsol with a quarter of exact exchange at short range, with spin. DFT starts from a learned potential's guess (PET-MAD or PET-OMat) where that lies near the starting structure, and from the starting structure too where the guess goes far. A few collinear magnetic orders are tried wherever a moment survives, and the relaxation keeps the starting symmetry unless such an order lowers it. All this is at 0 K, for perfectly ordered crystals, without zero-point energy, spin–orbit coupling, a Hubbard U or long-range dispersion forces. Here r²SCAN relaxes each crystal first and searches its magnetic orders. HSEsol then relaxes it again on a coarser k-mesh, and its energy is corrected to the usual mesh by the change that r²SCAN shows between the two. In HSE06, where we tested it, that leaves an error of about 2 meV per atom in an insulator, and up to 20 in a metal. Where both functionals give a crystal no moments and a gap of over 0.15 eV, and r²SCAN shows that the coarser mesh displaces its structure, that is corrected in the same way.", "caveats": ["HSEsol keeps HSE06's screening length, which HSE06's authors chose partly by its agreement with 13 solids' measured band gaps, and this crystal may have been among them."]}, "structure": {"cell": {"a": 6.103, "c": 4.756}, "sites": [["Rb", "2d", "1/3", "2/3", 0.3067], ["Zr", "1a", 0, 0, 0], ["F", "6i", 0.1582, 0.8418, 0.7701]], "relaxed_in": "HSEsol", "starting_structure": "a measured one from the Crystallography Open Database", "before_relaxation": {"space_group": "P-3m1", "cell": {"a": 6.16, "c": 4.82}, "sites": [["Rb", "2d", "1/3", "2/3", 0.309], ["Zr", "1a", 0, 0, 0], ["F", "6i", 0.167, 0.833, 0.794]]}}, "values": {"volume_Å3_per_atom": 17.05, "density_g_per_cm3": 4.07, "formation_energy_eV_per_atom": -3.564, "band_gap_eV": 9.28, "least_direct_gap_eV": 9.28, "magnetic_order": "none"}, "measured": ["Measured at an unlisted temperature: a = 6.160 Å and c = 4.820 Å (Bode and Teufer, Zeitschrift für anorganische und allgemeine Chemie 283, 18, 1956; COD 1534286). The relaxed volume is 3.1% smaller. In the measured cell, the relaxed fractional coordinates put every atom within 0.15 Å of its measured place."], "notes_on_the_results": {"notes": ["Relaxed Rb₂ZrF₆: space group P-3m1, 9 atoms in the primitive cell, 17.05 Å³ per atom, 4.07 g/cm³", "Neighbours: Rb has 12 F (3 at 2.88, 6 at 3.07 and 3 at 3.15 Å) [RbF₁₂ anticuboctahedron]. Zr has 6 F at 2.00 Å [ZrF₆ octahedron]. F has 1 Zr at 2.00 Å and 4 Rb (1 at 2.88, 2 at 3.07 and 1 at 3.15 Å). The shortest Rb–Zr distance is 3.81 Å and Rb–Rb 3.97 Å.", "Formation energy: −3.564 eV per atom, from bcc Rb (space group Im-3m), ω-Zr (space group P6/mmm; HSEsol puts this form 12 meV per atom lower than hcp Zr) and F₂ molecules.", "Magnetism: no moments.", "r²SCAN had relaxed the crystal to 17.22 Å³ per atom.", "Band gap (HSEsol): 9.28 eV, direct, at Γ. The valence bands are as high at a point near k = (0, 0.25, 0.32), to within 0.01 eV. On this structure r²SCAN's gap is 7.82 eV, and its least direct gap is 7.83 eV. Here k is in the reciprocal axes of the conventional cell."]}, "run_times": {"this_calculation": ["r²SCAN single point, 4 runs (9 atoms): from 3 s (36 k-points) to 11 s (80 k-points, spin-polarised) on 4 vCPUs (Intel Xeon), summing to 28 s.", "r²SCAN relaxation (9 atoms, 80 k-points, 3 steps): 5 s on 4 vCPUs (AMD EPYC).", "HSEsol relaxation (9 atoms, 36 k-points, 4 steps): 38 s on 16 vCPUs (Intel Xeon).", "r²SCAN single point with band energies, 2 runs (9 atoms, 80 k-points): 5 s (bands at 15 k-points) and 7 s (bands at 69 k-points) on 4 vCPUs (AMD EPYC).", "HSEsol single point with band energies (9 atoms, 36 k-points, bands at 1 k-point): 8 s on 16 vCPUs (AMD EPYC).", "Together these used 15 vCPU-minutes."]}}